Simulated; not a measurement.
{"formula": "Sr2MgPtO6", "space_group": "Fm-3m", "property": "magnetic ground state among collinear orders", "method": {"name": "r²SCAN", "program": "dft", "known_error": "On oxides and halides that come out as metals without a U in our tests, it told rightly whether a magnet has a net moment or is an antiferromagnet in 25 of 44, and gave moments to 32 of 38 that have no magnetic order. Its competing phases and elements may have used any of our builds. Put on one zero, their energies agreed within 0.13 meV per atom in nine of ten, but about one magnetic run in fifty ended in another state."}, "notes": ["The moments are spins alone, and a site's is that within a sphere whose radius is about 0.4 of its atom's shortest bond.", "The values with spin–orbit coupling rest on a further run, with no atom moved and the spins started along c. All the others leave it out.", "Without a U, r²SCAN can turn an insulating oxide or halide with moments into a metal.", "The magnetic orders were compared without spin–orbit coupling, which is strong on Pt, and can change which is lowest.", "r²SCAN can give a metal moments that are too large, or that the real one lacks, and can choose the wrong order."], "caution": "Some of these results are doubtful; see the notes after them.", "values": {"magnetic_order": "antiferromagnetic", "kind_of_order_is_decided_in_this_method": true, "net_moment_μB_per_formula_unit": 0.0, "site_moments_μB": {"Pt": [0.5, -0.5], "O": [0.13, -0.13]}, "with_spin_orbit": {"sizes_of_spin_moments_μB": {"Pt": 0.33}}, "without_it_on_the_same_k_points": {"sizes_of_spin_moments_μB": {"Pt": 0.49}}, "list_of_orders": [{"order": "the ground state's order (spins opposed in half of the Pt–Pt pairs at 5.58 Å)", "energy_meV_per_magnetic_atom": -2.4}, {"order": "parallel spins", "energy_meV_per_magnetic_atom": 0}, {"order": "spins opposed in 7/12 of the Pt–Pt pairs at 5.58 Å", "energy_meV_per_magnetic_atom": 9.4}, {"order": "spins opposed in 2/3 of the Pt–Pt pairs at 5.58 Å", "energy_meV_per_magnetic_atom": 29}]}, "structure": {"cell": {"a": 7.891}, "sites": [["Sr", "8c", 0.25, 0.25, 0.25], ["Mg", "4a", 0, 0, 0], ["Pt", "4b", 0.5, 0.5, 0.5], ["O", "24e", 0.255, 0, 0]], "relaxed_in": "r²SCAN", "starting_structure": "a calculated one from the Open Quantum Materials Database"}, "ground_state": {"method": "r²SCAN", "program": "dft", "energy_above_hull_meV_per_atom": 1}, "notes_on_the_results": {"notes": ["By their coarse meshes of k-points, the list's energies can be several meV off.", "Spins are opposed in half of the Pt–Pt pairs at 5.58 Å and in all at 7.89 Å. The spins form alternating (111) layers, 4.6 Å apart.", "This is the lowest state found from nine collinear starts. The list's distances and energies, per Pt, are from rougher runs with fewer k-points, on the structure relaxed from parallel spins. With the two compared states relaxed and with the full k-points, this state lies 15.2 meV per Pt below parallel spins. The list leaves out the state without moments, which lies at +53.", "Spin–orbit coupling takes the ground state's density of states at the Fermi level from 0.32 to 0.41 per eV per atom.", "By the formula's charges, its Pt has four 5d electrons, and in an octahedron spin–orbit coupling usually leaves such an ion with no moment (J = 0). So the real crystal may well have no moments on Pt, and no order of them. In our tests K₂OsBr₆ and Ba₂YIrO₆ kept their moments even with the coupling, though both are really non-magnetic (Warzanowski et al., doi:10.1103/PhysRevB.108.125120, 2023; and Hammerath et al., arXiv:1707.06027, 2017)."]}}